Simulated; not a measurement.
{"formula": "BaCuO2(O2)", "space_group": "P-1", "property": "dielectric response", "method": {"name": "r²SCAN finite displacements for the vibrations and the Born charges, by forces and Berry phases, and HSE06 perturbation theory for the electronic permittivity, at 0 K, in its magnetic order", "program": "dft", "known_error": "In our tests of this method on magnetic insulators in which HSE06 gave a value, most of them with a U, the electronic permittivity was typically 5% from the measured one (12 crystals, whose mean errors reached 10%), and the static one typically 7% (15, many measured at room temperature, whose mean errors reached 21%)."}, "notes": ["Perturbation theory here doesn't take r²SCAN with spin, so the electronic permittivity is HSE06's, on the same structure.", "The indices and the reflectance, at normal incidence, hold well below the gap and above the vibrations, and the polarisability is by Clausius and Mossotti's relation. A single permittivity is a mean over directions, and the single index and the reflectance follow from the mean electronic permittivity. The principal indices are listed lowest first, and the birefringence is their spread.", "Tensors have x along a and y in the plane of a and b, and a Born tensor is that of the atom at its site's listed position, with a row for each direction of the field. An element's sites are numbered in the structure's order.", "The listed frequencies are harmonic, at Γ and transverse, with each degenerate set given once. Stability away from Γ wasn't calculated.", "The remaining notes are on the crystal's structure and ground state.", "Where the moments lie on non-metals, the gap in r²SCAN can be far narrower than a hybrid functional's.", "r²SCAN can choose the wrong magnetic order, or give one to a crystal that really has none."], "caution": "Some of these results are doubtful; see the notes after them.", "values": {"static_permittivity": 9.12, "electronic_permittivity": 4.09, "ionic_permittivity": 5.03, "refractive_index": 2.02, "principal_refractive_indices": [1.734, 1.967, 2.321], "birefringence": 0.587, "reflectance_below_the_gap": 0.114, "electronic_polarisability_Å3_per_formula_unit": 10.9, "static_permittivity_tensor": [[9.11, -0.08, 1.32], [-0.08, 7.75, -0.66], [1.32, -0.66, 10.5]], "electronic_permittivity_tensor": [[4.39, 0.03, 1.1], [0.03, 3.77, -0.38], [1.1, -0.38, 4.09]], "born_charges_e": [{"site": "Ba", "mean": 2.84, "tensor": [[2.86, 0.15, -0.05], [0.1, 2.96, -0.11], [-0.21, 0.07, 2.69]]}, {"site": "Cu", "mean": 1.45, "tensor": [[1.57, -0.03, 0.81], [-0.06, 1.19, -0.48], [1.0, -0.51, 1.59]]}, {"site": "O1", "mean": -1.53, "tensor": [[-1.59, -0.03, -0.41], [-0.1, -1.47, -0.04], [-0.48, 0.1, -1.53]]}, {"site": "O2", "mean": -1.9, "tensor": [[-1.83, 0.32, -0.22], [0.32, -1.82, 0.71], [-0.12, 0.58, -2.05]]}, {"site": "O3", "mean": -0.78, "tensor": [[-1.33, 0.45, -0.6], [-0.46, -0.4, -0.15], [-0.43, 0.33, -0.6]]}, {"site": "O4", "mean": -0.08, "tensor": [[0.31, -0.87, 0.46], [0.2, -0.46, 0.07], [0.25, -0.57, -0.11]]}], "infrared_active_frequencies_cm-1": [95, 95, 146, 156, 173, 213, 250, 303, 322, 353, 486, 575, 603, 670, 1146], "permittivity_that_each_adds": [1.41, 1.0, 1.15, 0.06, 0.21, 0.0, 0.2, 0.18, 0.1, 0.26, 0.01, 0.07, 0.12, 0.23, 0.03], "other_optical_frequencies_cm-1": [74, 79, 112, 123, 148, 186, 201, 226, 231, 257, 272, 337, 365, 502, 557, 600, 674, 1180], "highest_polar_longitudinal_frequency_cm-1": 1157}, "structure": {"cell": {"a": 4.626, "b": 5.967, "c": 6.835, "alpha": 72.58, "beta": 86.85, "gamma": 85.14}, "sites": [["Ba", "2i", 0.22, 0.0949, 0.2058], ["Cu", "2i", 0.1868, 0.3914, 0.6494], ["O", "2i", 0.0675, 0.6947, 0.5058], ["O", "2i", 0.2622, 0.0988, 0.8063], ["O", "2i", 0.3229, 0.6162, 0.1267], ["O", "2i", 0.4649, 0.518, 0.7711]], "relaxed_in": "r²SCAN", "starting_structure": "a calculated one from the Alexandria database"}, "ground_state": {"method": "r²SCAN", "program": "dft", "energy_above_hull_meV_per_atom": 83, "magnetic_order": "antiferromagnetic"}, "notes_on_the_results": {"notes": ["Of the 5.03 that the ions add to the mean permittivity, 1.41 comes from the vibration at 95 cm⁻¹ (kinetic energy 44% Ba, 33% O and 23% Cu), 1.15 from that at 146 cm⁻¹ (46% Ba, 28% Cu and 26% O) and 1.00 from that at 95 cm⁻¹ (40% O, 40% Ba and 20% Cu). The polar vibrations' mean frequency, weighted by what each adds and taken over inverse squares, is 122 cm⁻¹.", "The lowest optical vibration's kinetic energy is 78% Ba, 12% Cu and 10% O, and the highest one's 100% O.", "Where the gap without exact exchange is narrow or closed, as it is here, HSE06's electronic permittivity can be far off.", "The structure's symmetry forbids piezoelectricity.", "For comparison, the crystal was relaxed again and calculated wholly in PBEsol. Its volume there is 5.4% smaller. Its gap on the k-mesh is then 0.72 eV. That gives a mean electronic permittivity of 7.14 and a static one of 13.2, with the lowest vibration at 79 cm⁻¹. That relaxation, and any run in PBEsol with phonons or Berry phases, count in this record's times, but not in its values."]}, "run_times": {"this_property": ["r²SCAN finite-difference Γ-point phonons with their ground state (12 atoms, 120 k-points, spin-polarised): 8.2 min on 16 vCPUs (AMD EPYC).", "r²SCAN single point with Berry-phase polarisation, 37 runs (12 atoms, 336 k-points, spin-polarised): 24 to 36 s each on 16 vCPUs (AMD EPYC), summing to 18 min.", "HSE06 single point (12 atoms, 48 k-points, spin-polarised): 59 s on 16 vCPUs (AMD EPYC).", "HSE06 DFPT permittivity and Born charges with their ground state (12 atoms, 48 k-points, further k-points of its own for the field's response, spin-polarised): 5.3 min on 32 vCPUs (AMD EPYC).", "PBEsol single point, 2 runs (12 atoms): 22 s (216 k-points) and 28 s (60 k-points, spin-polarised) on 4 vCPUs (AMD EPYC).", "PBEsol single point (12 atoms, 288 k-points): 8 s on 16 vCPUs (AMD EPYC).", "PBEsol relaxation, 3 runs (12 atoms): from 8 s (120 k-points, 2 steps) to 48 s (112 k-points, spin-polarised, 15 steps) on 16 vCPUs (AMD EPYC), summing to 93 s.", "PBEsol single point with band energies (12 atoms, 128 k-points, bands at 359 k-points): 14 s on 16 vCPUs (AMD EPYC).", "PBEsol single point with band energies, 2 runs (12 atoms, 128 k-points): 18 s (bands at 30 k-points) and 19 s (bands at 37 k-points) on 4 vCPUs (AMD EPYC).", "PBEsol DFPT Γ-point phonons, permittivity and Born charges with their ground state (12 atoms, 216 k-points, further k-points of its own for the field's response): 53 s on 16 vCPUs (AMD EPYC).", "Together these used 11 vCPU-hours."]}}